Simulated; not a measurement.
{"formula": "Sr2ZnMoN4", "space_group": "Pmmn", "property": "band gap under pressure", "method": {"name": "r²SCAN, from cells of slightly less and more volume with the shape and atoms relaxed, at 0 K", "program": "dft", "known_error": "In our tests of r²SCAN on nine mostly stiff crystals without moments, the gap's dE/d ln V was on average 1.0 eV from the measured one and its dE/dP 7 meV per GPa, though a soft crystal's error per GPa can be many times that."}, "notes": ["The remaining notes are on the crystal's structure and ground state.", "The gap in r²SCAN is typically 20 to 30% too narrow, by our tests."], "caution": "Some of these results are doubtful; see the notes after them.", "values": {"gap_slope_with_pressure_meV_per_GPa": 5.6, "gap_slope_with_log_volume_eV": -0.57, "least_direct_gap_slope_with_log_volume_eV": -0.27, "hydrostatic_bulk_modulus_GPa": 102}, "structure": {"origin_choice": 2, "cell": {"a": 5.843, "b": 6.991, "c": 6.164}, "sites": [["Sr", "4e", 0.25, 0.0002, 0.2409], ["Zn", "2a", 0.25, 0.25, 0.7851], ["Mo", "2b", 0.25, 0.75, 0.8017], ["N", "4e", 0.25, 0.5183, 0.6475], ["N", "4f", 0.5026, 0.25, 0.0133]], "relaxed_in": "r²SCAN", "starting_structure": "a calculated one from the Alexandria database"}, "ground_state": {"method": "r²SCAN", "program": "dft", "energy_above_hull_meV_per_atom": 21, "band_gap_eV": 1.71, "magnetic_order": "none"}, "notes_on_the_results": {"notes": ["With 2% less and more volume (steps of 0.02 in ln V), and the shape and atoms relaxed, the pressure changes by +2.13 and −1.95 GPa, which is a bulk modulus of 102 GPa. Each 1% of volume changes a by 0.37%, b by 0.35% and c by 0.28%.", "The r²SCAN gap changes by +10 meV when squeezed and by −13 meV when stretched, so dE/d ln V is −0.57 eV and dE/dP is 5.6 meV per GPa.", "The least direct gap changes by +4 meV when squeezed and by −6 meV when stretched, so its dE/d ln V is −0.27 eV and its dE/dP is 2.6 meV per GPa.", "In this method a strain lowers the structure's energy, so it is mechanically unstable, and these results are for it with its symmetry kept.", "A slope of under 1 eV in the volume is within the method's error, so even its sign is unsure."]}, "run_times": {"this_property": ["r²SCAN relaxation in a fixed cell, 6 runs (16 atoms, 160 k-points): from 11 s (2 steps) to 28 s (5 steps) on 16 vCPUs, summing to 1.7 min.", "r²SCAN single point with band energies, 3 runs (16 atoms, 36 k-points): from 14 s (bands at 44 k-points) to 15 s (bands at 49 k-points) on 4 vCPUs (AMD EPYC), summing to 44 s.", "Together these used 30 vCPU-minutes."]}}